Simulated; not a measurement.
{"material": "amorphous B₆₀N₂₇H₈Si₅ at 2.475 g/cm³", "nominal_atomic_percent": {"B": 60.0, "H": 8.0, "N": 27.0, "Si": 5.0}, "how_its_cells_were_made": "Learned potentials (NEPs) cooled 6 melts of about 106 atoms (starting temperature 3500 to 4000 K) at 7.6 to 32 K/ps, at the stated density. Of several coolings of each, the amorphous one of lowest energy was annealed by the learned potential PET-MAD. The amorphous ones were 6 from NEP89. VASP, in r²SCAN+rVV10 without spin, then relaxed each glass's atoms at 0 K. Springs hindered gas molecules from forming while it was hot. The density is an input. So fast a quench leaves far more dangling bonds than a real film has, and the composition may really crystallise or unmix.", "cell": "Number 1 of 6. One cell's values scatter about the glass's.", "atoms_in_the_cell": {"B": 64, "H": 9, "N": 29, "Si": 5}, "structure": {"method": "A learned potential's quench, last relaxed in r²SCAN+rVV10 by our DFT code.", "cubic_cell_side_angstrom": 9.424, "positions_angstrom": {"B": [[5.7, 3.64, 8.51], [8.0, 4.17, 6.96], [0.03, 1.45, 8.21], [3.55, 8.52, 5.98], [4.28, 1.79, 5.55], [1.14, 6.02, 7.57], [7.04, 5.55, 1.5], [8.9, 4.74, 0.12], [6.47, 3.66, 3.1], [1.66, 6.15, 3.16], [3.39, 3.6, 3.11], [5.04, 4.31, 7.12], [7.32, 5.84, 3.98], [6.29, 6.66, 8.35], [2.38, 0.2, 6.88], [1.61, 3.4, 8.68], [4.63, 2.68, 4.08], [2.94, 6.97, 5.6], [4.75, 9.09, 9.16], [9.14, 9.05, 0.62], [9.3, 0.52, 5.72], [2.97, 0.73, 5.34], [5.5, 0.7, 6.42], [6.94, 9.1, 6.62], [1.97, 4.02, 4.3], [4.59, 0.22, 5.01], [6.11, 1.37, 2.32], [6.24, 6.89, 0.62], [2.93, 1.9, 6.72], [4.27, 4.03, 0.12], [6.15, 0.75, 9.26], [5.69, 6.54, 4.11], [7.42, 9.33, 8.34], [6.67, 1.26, 7.53], [9.41, 5.33, 5.12], [1.89, 5.68, 0.34], [3.24, 1.04, 8.18], [0.69, 3.08, 6.19], [4.02, 6.06, 4.47], [5.27, 8.47, 6.2], [5.29, 6.05, 7.1], [2.82, 4.01, 1.63], [8.33, 7.93, 4.72], [8.87, 6.79, 9.17], [4.95, 6.85, 5.68], [3.9, 9.15, 1.18], [4.65, 3.4, 5.69], [9.04, 0.17, 3.07], [4.94, 1.13, 8.01], [3.0, 1.72, 0.24], [4.14, 8.99, 7.58], [6.17, 3.18, 0.64], [0.29, 8.48, 7.6], [3.73, 4.39, 4.53], [6.65, 5.08, 7.58], [7.49, 5.78, 9.27], [6.32, 8.34, 9.23], [7.55, 3.98, 8.65], [8.62, 7.27, 2.28], [7.77, 2.45, 7.04], [4.59, 4.66, 1.79], [0.42, 2.26, 3.81], [2.88, 8.04, 3.14], [0.22, 1.95, 1.27]], "H": [[2.01, 8.83, 3.17], [2.24, 0.76, 4.43], [7.86, 6.38, 5.97], [2.99, 7.34, 0.64], [3.58, 2.35, 3.25], [5.02, 9.39, 3.95], [0.99, 7.03, 2.7], [2.74, 1.14, 2.31], [6.13, 0.2, 2.55]], "N": [[2.86, 3.25, 0.26], [0.23, 7.1, 7.96], [8.99, 0.04, 8.6], [8.6, 8.24, 3.33], [1.82, 5.23, 1.73], [1.19, 2.9, 4.8], [0.25, 2.85, 2.42], [3.14, 0.92, 1.41], [8.06, 5.91, 2.57], [8.34, 6.43, 5.06], [9.34, 0.99, 4.19], [2.78, 6.82, 3.96], [2.84, 6.65, 9.33], [1.05, 4.94, 8.75], [0.92, 5.12, 3.97], [0.59, 2.29, 9.23], [9.27, 4.42, 6.23], [9.27, 0.59, 1.65], [8.1, 8.92, 5.73], [6.31, 1.77, 0.97], [3.9, 8.06, 2.16], [2.19, 6.01, 6.57], [9.18, 1.88, 6.76], [6.23, 4.26, 1.78], [0.99, 9.14, 6.55], [5.91, 2.36, 3.37], [2.04, 3.16, 7.13], [7.05, 4.37, 4.17], [9.0, 7.65, 0.91]], "Si": [[0.1, 4.56, 2.11], [4.37, 5.95, 8.88], [3.02, 4.5, 6.38], [6.6, 3.56, 5.64], [4.96, 6.63, 2.23]]}}, "density": {"method": "It's an input.", "g_per_cm3": 2.47}, "pressure": {"method": "The static pressure at that density, in r²SCAN+rVV10 by our DFT code.", "known_error": "It was within 1.5 GPa of VASP's in 19 films. It depends on the quench, and isn't a prediction of a deposited film's stress.", "gpa": -1.6}, "thermal_conductivity": {"method": "Calculated by the harmonic theory of Allen and Feldman, in r²SCAN+rVV10 without spin, by our plane-wave PAW DFT code. That relaxed the cell's atoms again at its volume, to 0.003 eV/Å, and found its force constants by perturbation theory, at 500 eV and the k-point (¼, ¼, ¼). They were interpolated to 4×4×4 wavevectors. The long-ranged forces of the Born charges are left out in this cell, where the filled and empty levels at that k-point, which may be a defect's, lie within 0.5 eV, and the levels there are smeared by 0.05 eV. A mode's diffusivity sums its couplings to the others by the heat flux, and we gave that sum's delta function a Gaussian's standard deviation of 2.1 meV, which is four spacings of the lower half of the modes. The modes have Bose–Einstein statistics, and the structure is frozen at every temperature. Anharmonicity, the long free paths of sound waves, any electrons' heat and a film's interfaces are left out.", "known_error": "It failed its check, and can read far too low. For 17 films of silicon nitride, silicon and carbon at room temperature, it gave a median 0.7 of the measured value, and 0.4 to 1.0 for eight in ten. It told them apart no better than one constant does. Hydrogenated silicon came out at a third of the measured value, and a bulk diamond-like carbon at under a tenth. Three carbon films read 0.8 to 1.5 at room temperature, and 0.4 to 0.9 at 100 K.", "cautions": ["Some of these results are doubtful; see the notes after them."], "at_300_k_w_per_m_k": 1.49, "along_x_y_and_z_at_300_k_w_per_m_k": [1.17, 1.6, 1.69], "by_temperature_w_per_m_k": {"100 K": 0.47, "150 K": 0.784, "200 K": 1.07, "250 K": 1.3, "300 K": 1.49, "400 K": 1.75, "500 K": 1.91, "600 K": 2.02}, "notes_on_the_results": {"cautions": ["In this cell, halving or doubling the Gaussian changes the value at 100 K by 28%."]}}, "run_times": ["r²SCAN+rVV10 relaxation, perturbation theory and Allen–Feldman sums in our DFT code (107 atoms): 337 s on 16 vCPUs (AMD EPYC)."]}